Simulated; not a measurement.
{"formula": "Y2MnSe4", "space_group": "Fd-3m", "property": "magnetic ground state among collinear orders", "method": {"name": "r²SCAN+rVV10", "program": "dft", "known_error": "On insulators without a U in our tests, it told rightly whether a magnet has a net moment or is an antiferromagnet in 124 of 135, missed measured ordered moments by 0.4 μB on average, and gave an order to 9 of 22 that really have none. Its competing phases and elements may have used one too. Put on one zero, their energies agreed within 0.13 meV per atom in nine of ten, but about one magnetic run in fifty ended in another state."}, "notes": ["The moments are spins alone, and a site's is that within a sphere whose radius is about 0.4 of its atom's shortest bond.", "Without a U, the gap in r²SCAN+rVV10 of a compound with moments on an open d shell can be several times too narrow."], "caution": "Some of these results are doubtful; see the notes after them.", "values": {"magnetic_order": "antiferromagnetic", "kind_of_order_is_decided_in_this_method": true, "net_moment_μB_per_formula_unit": 0.0, "site_moments_μB": {"Mn": [4.34, -4.34]}, "list_of_orders": [{"order": "the ground state's order (spins opposed in half of the Mn–Mn pairs at 4.99 Å)", "energy_meV_per_magnetic_atom": -4.5}, {"order": "spins opposed in 1/4 of the Mn–Mn pairs at 4.99 Å", "energy_meV_per_magnetic_atom": -4.5}, {"order": "spins opposed in 3/4 of the Mn–Mn pairs at 4.99 Å", "energy_meV_per_magnetic_atom": -2.8}, {"order": "spins opposed in all of the Mn–Mn pairs at 4.99 Å", "energy_meV_per_magnetic_atom": -1.8}, {"order": "parallel spins", "energy_meV_per_magnetic_atom": 0}]}, "structure": {"origin_choice": 2, "cell": {"a": 11.53}, "sites": [["Y", "16c", 0, 0, 0], ["Mn", "8b", 0.375, 0.375, 0.375], ["Se", "32e", 0.247, 0.247, 0.247]], "relaxed_in": "r²SCAN+rVV10", "starting_structure": "a calculated one, made by putting other elements into a structure from the Materials Project or the Crystallography Open Database and relaxing it with the learned potential PET-OMat"}, "ground_state": {"method": "r²SCAN+rVV10", "program": "dft", "energy_above_hull_meV_per_atom": 20}, "notes_on_the_results": {"notes": ["By their coarse meshes of k-points, the list's energies can be several meV off.", "Spins are opposed in half of the Mn–Mn pairs at 4.99 Å. The spins form alternating (110) layers, 4.1 Å apart.", "This is the lowest state found from five collinear starts. The list's distances and energies, per Mn, are from rougher runs with fewer k-points, on the structure relaxed from parallel spins. With the full k-points, and relaxed only where that promised a gain, this state lies 4.3 meV per Mn below parallel spins. Relaxing this order promised next to no gain, so its structure is the one to which the parallel start relaxed."]}}